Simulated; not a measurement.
{"series": "Sc on As's site in different crystals", "what_changes": "the host, in order of its band gap", "about": "These values are gathered from the members' own records, and the series may have further members that aren't given here. A pair of members is compared in the methods that have both. The methods disagree on it if two put it in opposite orders, each by more than any stated margin, and it's otherwise too close to tell if one is within that margin. Signs are counted likewise. A percentage is null where the mean size is within the margin. Agreement between methods doesn't show that they're right.", "quantities": [{"quantity": "formation energy from the elements at 0 K, with the Fermi level in mid-gap, in eV", "methods_and_checks": ["The guest comes from its element at 0 K, and any atom that it replaces returns to its own, so no compound limits their chemical potentials. The Fermi level is in the middle of HSE06's gap, and each method has its own lowest charge there. The elements have r²SCAN's structures and magnetic orders in each method, but for weak moments and moves worth under 0.05 eV, and any change that r²SCAN found in a larger supercell is added in each. Unless it's noted otherwise, the r²SCAN and rev-vdW-DF2 values are VASP's, shifted by our DFT code's difference from it on single points in r²SCAN. The HSE06 value comes from the same code and supercells as its levels, with no dispersion forces. The rev-vdW-DF2 value comes from single points in VASP on r²SCAN's structures and spins, at each charge within 0.5 eV of the lowest in r²SCAN. HSE06's and rev-vdW-DF2's formation energies haven't been checked against measurements."], "members": [{"member": "As2Se3 (C2/m)", "r²SCAN+rVV10": -4.59, "rev-vdW-DF2": -3.93}, {"member": "As2Se3 (P2_1/c)", "r²SCAN+rVV10": -3.3, "rev-vdW-DF2": -2.96}], "agreement": {"margin": 0.1, "rev-vdW-DF2 against r²SCAN+rVV10": {"on_each_member's_sign": {"agree": 2, "disagree": 0}, "on_each_pair's_order": {"agree": 1, "disagree": 0}, "mean_difference": 0.5, "mean_absolute_difference_as_percent_of_the_mean_size": 12.7, "mean_absolute_difference_in_changes_between_members_as_percent_of_their_mean_size": 24.8}}}]}